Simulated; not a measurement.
{"formula": "Bi2WO4(TeO3)2", "space_group": "C2/c", "property": "point defect", "of": {"defect": "N on O's site", "site": ["O", "8f", 0.2186, -0.0024, 0.4499]}, "method": {"name": "DD-RSH-CAM supercell at one k-point, with the atoms held where r²SCAN+rVV10 left them after a search in PBEsol, and corrected for its size", "program": "VASP 6.6.1, with our DFT code for the band gap and the permittivities, and pydefect 0.10.1 for the correction", "known_error": "Four deep acceptors' levels were 0.4 to 1.2 eV deeper than measured."}, "notes": ["Only the nearest neighbours are listed, so longer bonds may be left out.", "The remaining notes are on the crystal's structure and ground state.", "Without spin–orbit coupling, a wide gap in r²SCAN+rVV10 of an oxide of Bi is typically within about 10% of the measured edge of absorption.", "With spin–orbit coupling a gap in r²SCAN+rVV10 is usually too narrow, so it needn't be nearer the real one than the gap without."], "caution": "Some of these results are doubtful; see the notes after them.", "structure": {"cell": {"a": 12.478, "b": 5.584, "c": 12.224, "beta": 91.19}, "sites": [["Bi", "8f", 0.0921, 0.2443, 0.0463], ["W", "4e", 0, 0.8142, 0.25], ["Te", "8f", 0.1928, 0.2682, 0.3581], ["O", "8f", 0.0021, 0.0961, 0.8998], ["O", "8f", 0.0761, 0.3942, 0.4383], ["O", "8f", 0.1101, 0.3849, 0.7409], ["O", "8f", 0.1156, 0.1096, 0.2453], ["O", "8f", 0.2186, -0.0024, 0.4499]], "relaxed_in": "r²SCAN+rVV10", "starting_structure": "a calculated one from the Materials Project"}, "values": {"host_band_gap_eV": 4.59, "stable_charges": null, "transition_levels": [{"charges": "+3/+2", "above_valence_band_eV": 0.86, "below_conduction_band_eV": 3.72}, {"charges": "+2/-1", "above_valence_band_eV": null, "below_conduction_band_eV": null}]}, "ground_state": {"method": "r²SCAN+rVV10", "program": "our DFT code", "energy_above_hull_meV_per_atom": 0, "magnetic_order": "none"}, "notes_on_the_results": {"notes": ["Charges from +3 to −1 were calculated, in a supercell of 90 atoms whose images lie 10.4 Å apart. There, at one mean-value k-point, away from Γ, VASP relaxed 17 defect structures with PBEsol, and then, with r²SCAN+rVV10, the best at each charge that the defect held. A relaxation stops, often at its first step in the second functional, once it is predicted to gain under 4 meV more in the first or 8 meV in the second, and that gain is counted. One that runs out of steps may have up to 50 meV left. The size correction (after Kumagai and Oba) uses a static permittivity of 17 to 32 by axis. Of three sites it is on the one that is lowest at a charge of −1, by 0.01 and 0.10 eV in PBEsol. Its other charges were started only there, and on another site its levels may differ. Of the five sites that O has, only three were calculated.", "VASP then ran DD-RSH-CAM on six of the defect's structures and on the perfect cell, with the atoms held. Those are the states that were stable in r²SCAN or might become so, and the hybrid hasn't tested any other charge. The valence-band top is the perfect cell's highest level, moved by r²SCAN's step from its k-point to the true top, and the gap of 4.6 eV is DD-RSH-CAM's by our DFT code. These values leave out spin–orbit coupling, which narrows the ground state's gap by 0.27 eV. DD-RSH-CAM's share of exact exchange falls from 100% at short range to 19% at long range, which is the inverse of the crystal's electronic permittivity, and is half way between at 0.4 Å. Where a band edge is made of d levels whose shell isn't full, DD-RSH-CAM's gap can be far too wide: by 1 to 3 eV in the monoxides from MnO to NiO (Liu et al., 2020, J. Phys.: Condens. Matter 32, 015502). In our tests it is 0.7 eV too wide in TiO₂, whose shell is empty, and in LiCoO₂, whose cobalt has no moment, it is 6.5 eV where HSE06 gives 4.2.", "The study in r²SCAN has these doubts. The closed shell at a charge of +1 came out unstable beside a stable open one, from whose structure it wasn't started. So a lower form or spin of it may have been missed, and its energy and levels aren't settled. The hybrid ran only on its structures, so a level beside a charge of +1 isn't settled here either.", "As the Fermi level rises through the gap, the defect's charge seems to go from +3 to +2, then −1. (+3/+2) lies 0.86 eV above the valence-band top and 3.72 eV below the conduction-band bottom. (+2/−1) isn't settled, and came out 1.93 eV above the valence-band top and 2.66 eV below the conduction-band bottom. It takes more than one electron at once (negative U), and there the charge +1 lies 0.23 eV higher and 0 lies 0.25 eV higher.", "Counting from the valence-band top, the study from r²SCAN+rVV10's energies, in HSE06's gap of 3.9 eV, has (+3/+2) at 0.46 eV; (+2/−1) at 1.32 eV. That puts (+3/+2) 3.45 eV and (+2/−1) 2.58 eV below HSE06's conduction-band bottom. Not all of that study's levels are settled.", "At a charge of −1, it has 1 Te at 1.93 Å and 1 Bi at 2.30 Å, where O had 1 Te at 1.90 Å and 1 Bi at 2.40 Å. At a charge of +2, with one unpaired electron and 69% of the atoms' spin on one N, it has 1 O at 1.33 Å, where O had 1 Te at 1.90 Å and 1 Bi at 2.40 Å (of which 1 Bi is now 2.64 Å away and 1 Te is now 2.16 Å away), and lies 0.7 Å off the site, and one O atom has moved 0.8 Å towards the defect's site. At a charge of +3, it has 1 O at 1.24 Å, where O had 1 Te at 1.90 Å and 1 Bi at 2.40 Å (of which 1 Bi is now 2.81 Å away and 1 Te is now 2.20 Å away), and lies 0.9 Å off the site, and one O atom has moved 1.0 Å towards the defect's site.", "At a charge of +3, DD-RSH-CAM leaves a force of 1.3 eV/Å, net of any in the perfect cell, on an atom, so that state might gain up to some tenths of an eV by relaxing.", "The remaining notes are on the crystal's structure and ground state.", "The ground state's band edges weren't searched for again with spin–orbit coupling, so its gap with that may be too wide."]}, "run_times": {"this_property": ["Our DFT code, r²SCAN DFPT permittivity and Born charges with their ground state (30 atoms, 24 k-points, further k-points of its own for the field's response): 24 s on 16 vCPUs (AMD EPYC).", "Our DFT code, RPA@r²SCAN dielectric matrix at one q-point with its ground state (30 atoms, 3 k-points, 1,776 empty bands, 150 eV screening cutoff): 1.8 min on 16 vCPUs (Intel Xeon).", "Our DFT code, DD-RSH-CAM single point (30 atoms, 24 k-points): 4.0 min on 16 vCPUs (Intel Xeon).", "Our DFT code, DD-RSH-CAM's screened stand-in single point with band energies (30 atoms, 24 k-points, bands at 1 k-point): 4.6 min on 16 vCPUs (Intel Xeon).", "Our DFT code, r²SCAN single point (30 atoms, 24 k-points): 17 s on 4 vCPUs (AMD EPYC).", "Our DFT code, r²SCAN single point (30 atoms, 108 k-points): 17 s on 16 vCPUs (AMD EPYC).", "Our DFT code, r²SCAN single point with band energies, 2 runs (30 atoms, 24 k-points): 10 s (bands at 44 k-points) and 10 s (bands at 12 k-points) on 16 vCPUs (AMD EPYC).", "Our DFT code, HSE06 single point with band energies (30 atoms, 24 k-points, bands at 1 k-point): 2.9 min on 16 vCPUs (AMD EPYC).", "Our DFT code, r²SCAN single point with band energies (30 atoms, 60 k-points, bands at 4 k-points): 19 s on 16 vCPUs (Intel Xeon).", "Our DFT code, r²SCAN DFPT Γ-point phonons, permittivity and Born charges with their ground state (30 atoms, 24 k-points, further k-points of its own for the field's response): 1.8 min on 16 vCPUs (Intel Xeon).", "pydefect, finite-size charge corrections, 30 runs: 2 to 4 s each on 4 vCPUs, summing to 71 s.", "Its runs, timed or not, include those on the perfect crystal, and the semilocal search for the defect's structures."]}}